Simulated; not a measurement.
{"material": "amorphous Si₄O₅N₂", "defect": "Pt in place of Si", "method": "These results are calculated by density functional theory, in the hybrid HSE06 unless a key names another functional. The film is modelled by 6 periodic cells, with no surface, which were chosen from 32 for a low energy, a wide gap and few dangling bonds. First learned NEP potentials quenched them from the melt at about 4 K/ps and a chosen density, with springs against gas molecules, and the learned PET-MAD-S 1.6 annealed those. r²SCAN then aged each by keeping whichever of over 100 local disturbances lowered it, and r²SCAN+rVV10 relaxed it to zero stress. Plain r²SCAN then relaxed its atoms once more. Each site is a random Si atom of a cell. The film only relaxes about the defect, and isn't melted or annealed with it, so an impurity that was there during growth may be bonded otherwise. Our plane-wave PAW DFT code relaxed each charge at fixed volume and spin, first in r²SCAN (500 eV) from distorted starts and from the neighbouring charges' structures, and then in HSE06 (450 eV) from the best of those, at the k-point (¼, ¼, ¼), with Γ too for the band edges. Spin–orbit coupling and zero-point motion are left out. Charged cells have Kumagai and Oba's correction, and vertical levels that of Gake et al., both in our own code, with the film's dielectric constants from perturbation theory in r²SCAN, at Γ in one to three of its cells.", "known_error": "In our tests, mostly on vacancies, H and main-group guests in oxides and nitrides, a site's thermodynamic level in HSE06 moved by 0.05 eV in VASP at the same structures (root mean square), by 0.2 in a cell four times as large, and by 0.2 with 60% more starts, which moved a mean of six sites by 0.1. Most hardly moved, and a few by 1 eV or more. Those starts moved HSE06's vertical levels by 0.4 eV, and formation energies in both HSE06 and r²SCAN by 0.2, apart from two sites in Si₃N₄. Where we compared them, HSE06's gaps of such cells lay from about 1.5 eV under measured ones (SiO₂ and AlN) to about 1 over (Nb₂O₅), so whether a level near an edge is in a real film's gap isn't settled.", "check_against_measurements": "We found no measured level of an identified defect in an amorphous nitride. In HSE06, eleven vertical levels in amorphous oxides were 0.9 eV from measured absorption, photoemission and detrapping energies (root mean square), which misses our bar of 0.6, though an absorption also has the attraction that these leave out. The error in a change was 1.2 eV, against 2.1 for predicting none. HSE06's thermodynamic levels in two silicate glasses failed against redox potentials in melts: under 80% of pairs were in order, and changes were worse than predicting none. A melt compensates each charge and these cells don't, and the errors follow the defect's charge, by about 1 eV for each unit.", "warnings": ["Some of these results are doubtful; see the notes after them."], "definitions": "A level is the Fermi level at which two relaxed charges are equal in energy, whatever barrier lies between them. A vertical level keeps the atoms of its first charge, and has no attraction between electron and hole. Each method's edges are its own highest filled and lowest empty levels of the same cell with nothing added. They can be tail states, and they and the film's own traps can lie on the miscoordinated atoms that a fast quench leaves. U is the level at which a charge gains an electron less that at which it loses one. It is given only at sites where every carrier is on or beside the defect, and the spin on the Pt changes in both steps with no bond between anions made or broken, so its mean needn't be the difference of the mean levels. A carrier counts as spread if under about half of it lies in a sphere of 15 atoms' volume. So small a cell can't hold a shallow, hydrogen-like state. A state with no unpaired electron is spin-restricted. Each method has its own state of each charge, which is the lowest that it found, except that one with a spread carrier has to be 0.7 eV lower to count, and one with a carrier trapped elsewhere 0.5 eV. Charges that weren't tried can be lower, as the film itself can trap further carriers. A bond is any contact within 0.45 Å of the covalent radii's sum that no third atom bridges at over 80°. Formation energies have the Fermi level at the method's own valence edge, and exchange atoms with fcc Pt and Si. They leave out what the glass itself gained, where undoing the defect shows a gain. If the Pt held all the change, its formal valence would be the charge plus 4.", "charges_tried": ["+1", "0", "−1", "−2"], "charges_left_out_as_too_large_for_the_cell": ["−3", "−4"], "sites": 6, "levels": [{"charges": "+1/0", "above_valence_edge_in_hse06_ev": {"mean": 0.26, "standard_deviation": 0.62, "sites": 6}, "below_conduction_edge_in_hse06_ev": {"mean": 5.2, "standard_deviation": 0.46, "sites": 6}, "above_valence_edge_by_site_in_hse06_ev": [0.43, 0.22, -0.85, 0.48, 0.26, 1.02], "above_valence_edge_where_all_carriers_are_on_or_beside_the_defect_in_hse06_ev": {"mean": -0.07, "standard_deviation": 0.69, "sites": 3}, "above_valence_edge_in_r2scan_ev": {"mean": -0.17, "standard_deviation": 0.56, "sites": 6}, "notes_on_hse06": ["At 2 of the 6 sites a carrier lies mainly on the film's atoms beyond the defect's first neighbours at charge +1, in a trap that the film has anyway or that the defect made.", "At 1 of the 6 sites it lies below the valence edge, so charge +1 is at best metastable.", "At 1 of the 6 sites a carrier lies mainly on the film's atoms beyond the defect's first neighbours at charge +1 and 0, in a trap that the film has anyway or that the defect made."]}, {"charges": "0/−1", "above_valence_edge_in_hse06_ev": {"mean": 1.8, "standard_deviation": 0.42, "sites": 6}, "below_conduction_edge_in_hse06_ev": {"mean": 3.65, "standard_deviation": 0.19, "sites": 6}, "above_valence_edge_by_site_in_hse06_ev": [2.36, 2.01, 1.26, 1.75, 1.39, 2.05], "above_valence_edge_where_all_carriers_are_on_or_beside_the_defect_in_hse06_ev": {"mean": 1.81, "standard_deviation": 0.47, "sites": 5}, "above_valence_edge_in_r2scan_ev": {"mean": 1.21, "standard_deviation": 0.46, "sites": 6}, "notes_on_hse06": ["At 1 of the 6 sites a carrier lies mainly on the film's atoms beyond the defect's first neighbours at charge 0, in a trap that the film has anyway or that the defect made."]}, {"charges": "−1/−2", "above_valence_edge_in_hse06_ev": {"mean": 3.32, "standard_deviation": 0.68, "sites": 6}, "below_conduction_edge_in_hse06_ev": {"mean": 2.14, "standard_deviation": 0.51, "sites": 6}, "above_valence_edge_by_site_in_hse06_ev": [4.14, 3.8, 2.14, 3.4, 3.21, 3.2], "above_valence_edge_in_r2scan_ev": {"mean": 2.74, "standard_deviation": 0.6, "sites": 6}}], "vertical_levels": [{"from_charge": "+1", "to_charge": "0", "above_valence_edge_in_hse06_ev": {"mean": 0.81, "standard_deviation": 0.75, "sites": 3}, "below_conduction_edge_in_hse06_ev": {"mean": 4.64, "standard_deviation": 0.46, "sites": 3}, "above_valence_edge_by_site_in_hse06_ev": [1.35, 1.13, -0.05, null, null, null], "notes_on_hse06": ["At 1 of the 6 sites it lies within the valence band.", "At 3 of the 6 sites there is no value, as a carrier lay away from the defect, the orbital nearest the gap wasn't the defect's, the changed state wasn't found on it, or a calculation failed. The mean leaves such sites out."]}, {"from_charge": "0", "to_charge": "+1", "above_valence_edge_in_hse06_ev": {"mean": -0.7, "standard_deviation": 0.6, "sites": 3}, "below_conduction_edge_in_hse06_ev": {"mean": 6.14, "standard_deviation": 0.37, "sites": 3}, "above_valence_edge_by_site_in_hse06_ev": [-0.31, -0.4, -1.39, null, null, null], "notes_on_hse06": ["At 3 of the 6 sites it lies within the valence band.", "At 3 of the 6 sites there is no value, as a carrier lay away from the defect, the orbital nearest the gap wasn't the defect's, the changed state wasn't found on it, or a calculation failed. The mean leaves such sites out."]}, {"from_charge": "0", "to_charge": "−1", "above_valence_edge_in_hse06_ev": {"mean": 2.99, "standard_deviation": 0.46, "sites": 5}, "below_conduction_edge_in_hse06_ev": {"mean": 2.43, "standard_deviation": 0.2, "sites": 5}, "above_valence_edge_by_site_in_hse06_ev": [3.6, 3.21, 2.51, null, 2.55, 3.08], "notes_on_hse06": ["At 1 of the 6 sites there is no value, as a carrier lay away from the defect, the orbital nearest the gap wasn't the defect's, the changed state wasn't found on it, or a calculation failed. The mean leaves such sites out."]}, {"from_charge": "−1", "to_charge": "0", "above_valence_edge_in_hse06_ev": {"mean": 0.9, "standard_deviation": 0.56, "sites": 3}, "below_conduction_edge_in_hse06_ev": {"mean": 4.55, "standard_deviation": 0.27, "sites": 3}, "above_valence_edge_by_site_in_hse06_ev": [1.36, 1.06, null, null, 0.28, null], "notes_on_hse06": ["At 3 of the 6 sites there is no value, as a carrier lay away from the defect, the orbital nearest the gap wasn't the defect's, the changed state wasn't found on it, or a calculation failed. The mean leaves such sites out."]}, {"from_charge": "−1", "to_charge": "−2", "above_valence_edge_in_hse06_ev": {"mean": 4.29, "standard_deviation": 0.76, "sites": 6}, "below_conduction_edge_in_hse06_ev": {"mean": 1.16, "standard_deviation": 0.59, "sites": 6}, "above_valence_edge_by_site_in_hse06_ev": [5.29, 4.81, 3.09, 3.89, 4.24, 4.42]}, {"from_charge": "−2", "to_charge": "−1", "above_valence_edge_in_hse06_ev": {"mean": 2.21, "standard_deviation": 0.51, "sites": 6}, "below_conduction_edge_in_hse06_ev": {"mean": 3.24, "standard_deviation": 0.49, "sites": 6}, "above_valence_edge_by_site_in_hse06_ev": [2.47, 2.87, 1.32, 2.28, 2.25, 2.11]}], "u_by_charge_in_hse06_ev": {"0": {"mean": 1.94, "standard_deviation": 0.16, "sites": 3}, "−1": {"mean": 1.48, "standard_deviation": 0.44, "sites": 5}}, "states_in_hse06": [{"charge": "+1", "sites_by_where_its_carriers_lie": {"on or beside the defect": 3, "some trapped elsewhere in the film": 3}, "sites_where_it_is_the_lowest_of_the_charges_tried_somewhere_in_the_gap": 5, "sites_by_unpaired_electrons": {"1": 6}, "sites_by_element_with_most_spin": {"N": 5, "Pt": 1}, "the_guests_spin_and_bonds_are_of": "the 3 of these sites with no carrier elsewhere", "spin_on_the_added_Pt_where_the_state_has_unpaired_electrons": {"mean": 0.31, "standard_deviation": 0.16, "sites": 3}, "bonds_of_the_added_Pt": {"O": {"mean_number": 2.0, "mean_length_angstrom": 1.92}, "N": {"mean_number": 2.0, "mean_length_angstrom": 1.89}}, "formation_energy_in_r2scan_ev": {"mean": 8.95, "standard_deviation": 0.22, "sites": 6}}, {"charge": "0", "sites_by_where_its_carriers_lie": {"on or beside the defect": 5, "some trapped elsewhere in the film": 1}, "sites_where_it_is_the_lowest_of_the_charges_tried_somewhere_in_the_gap": 6, "sites_by_unpaired_electrons": {"0": 5, "2": 1}, "sites_by_element_with_most_spin": {"N": 1}, "the_guests_spin_and_bonds_are_of": "the 5 of these sites with no carrier elsewhere", "bonds_of_the_added_Pt": {"O": {"mean_number": 2.2, "mean_length_angstrom": 1.95}, "N": {"mean_number": 1.8, "mean_length_angstrom": 1.92}}, "formation_energy_in_r2scan_ev": {"mean": 8.79, "standard_deviation": 0.75, "sites": 6}}, {"charge": "−1", "sites_by_where_its_carriers_lie": {"on or beside the defect": 6}, "sites_where_it_is_the_lowest_of_the_charges_tried_somewhere_in_the_gap": 6, "sites_by_unpaired_electrons": {"1": 6}, "sites_by_element_with_most_spin": {"Pt": 6}, "spin_on_the_added_Pt_where_the_state_has_unpaired_electrons": {"mean": 0.55, "standard_deviation": 0.07, "sites": 6}, "bonds_of_the_added_Pt": {"O": {"mean_number": 2.2, "mean_length_angstrom": 2.02}, "N": {"mean_number": 1.7, "mean_length_angstrom": 1.97}}, "formation_energy_in_r2scan_ev": {"mean": 10.0, "standard_deviation": 1.11, "sites": 6}}, {"charge": "−2", "sites_by_where_its_carriers_lie": {"on or beside the defect": 6}, "sites_where_it_is_the_lowest_of_the_charges_tried_somewhere_in_the_gap": 6, "sites_by_unpaired_electrons": {"0": 5, "2": 1}, "sites_by_element_with_most_spin": {"Pt": 1}, "spin_on_the_added_Pt_where_the_state_has_unpaired_electrons": {"mean": 1.32, "sites": 1}, "bonds_of_the_added_Pt": {"O": {"mean_number": 2.0, "mean_length_angstrom": 2.05}, "N": {"mean_number": 1.7, "mean_length_angstrom": 2.03}}, "formation_energy_in_r2scan_ev": {"mean": 12.74, "standard_deviation": 1.63, "sites": 6}}], "film": {"cells": 6, "atoms_in_a_cell": {"N": 20, "O": 50, "Si": 40}, "atoms_of_all_its_cells_by_number_of_bonds_in_r2scan": {"N": {"2": 3, "3": 117}, "O": {"2": 298, "3": 2}, "Si": {"3": 1, "4": 239}}, "density_in_r2scan_rvv10_g_per_cm3": 2.5, "static_dielectric_constant_in_r2scan": 4.69, "electronic_dielectric_constant_in_r2scan": 2.55, "gap_in_hse06_ev": 5.45, "gap_in_r2scan_ev": 4.48, "cells_found_to_trap_one_hole_stably_with_nothing_added_in_hse06": "6 of 6", "level_of_that_hole_above_valence_edge_in_hse06_ev": {"mean": 0.21, "standard_deviation": 0.18, "sites": 6}, "cells_found_to_trap_one_electron_stably_with_nothing_added_in_hse06": "6 of 6", "level_of_that_electron_above_valence_edge_in_hse06_ev": {"mean": 4.62, "standard_deviation": 0.86, "sites": 6}}, "notes_on_the_results": {"warnings": ["HSE06 often shares a hole between two O in silica, as at five of our six sites of Al there, where spin resonance finds it on one."]}, "run_times": ["a batch of r²SCAN relaxations in our DFT code, 153 runs (110 atoms): 12 to 962 s each on 16 vCPUs (AMD EPYC).", "a batch of r²SCAN single points in our DFT code, 6 runs (110 atoms): 8 to 16 s each on 16 vCPUs (AMD EPYC).", "a batch of HSE06 relaxations in our DFT code, 42 runs (110 atoms): 62 to 3,239 s each on 16 vCPUs (AMD EPYC).", "a batch of HSE06 single points in our DFT code, 12 runs (110 atoms): 26 to 5,443 s each on 16 vCPUs (AMD EPYC)."]}